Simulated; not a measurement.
{"formula": "HfTi2Ni3PdAs4", "space_group": "Pm", "property": "Bader charges", "method": {"name": "r²SCAN, with Bader's analysis of the density", "program": "our DFT code", "known_error": "In our tests on over 100 crystals, our DFT code's and VASP's mean charges of an element differed by 0.01 e in the median, and by about 0.3 e at most, in perchlorates, where our DFT code's match a calculation with all the electrons."}, "notes": ["Sites are numbered by element in the order of the structure's list, and are given only where an element's atoms differ by 0.05 e or more.", "A Bader charge is not an oxidation state: in a salt it's usually smaller, and in an alloy it also counts how the atoms share the space.", "Our own script averages the atoms' charges, and gives any maximum of the density on a bond between two like atoms of a non-metal or metalloid to those atoms.", "Electrons between the atoms, as in an electride, count as an atom's unless the density has a maximum there.", "The values leave out spin–orbit coupling."], "values": {"mean_charges_e": {"Hf": 1.71, "Ti": 1.43, "Ni": -0.15, "Pd": -0.6, "As": -0.88}, "charges_of_unlike_sites_e": {"Ni1": -0.21, "Ni2": -0.12, "Ni3": -0.12, "As1": -0.9, "As2": -1.06, "As3": -0.92, "As4": -0.64}, "mean_basin_volumes_Å3": {"Hf": 13.3, "Ti": 10.3, "Ni": 12.9, "Pd": 16.8, "As": 20.0}}, "structure": {"cell": {"a": 6.269, "b": 3.739, "c": 7.236, "beta": 90.72}, "sites": [["Hf", "1a", 0, 0, 0], ["Ti", "1b", 0.0663, 0.5, 0.3708], ["Ti", "1b", 0.5552, 0.5, 0.5036], ["Ni", "1a", 0.3797, 0, 0.25], ["Ni", "1b", 0.161, 0.5, 0.748], ["Ni", "1b", 0.6687, 0.5, 0.1316], ["Pd", "1a", 0.8925, 0, 0.6257], ["As", "1a", 0.2917, 0, 0.575], ["As", "1a", 0.7633, 0, 0.3056], ["As", "1b", 0.2984, 0.5, 0.0624], ["As", "1b", 0.7396, 0.5, 0.8175]], "relaxed_in": "r²SCAN", "starting_structure": "a calculated one from the Open Quantum Materials Database"}, "ground_state": {"method": "r²SCAN", "program": "our DFT code", "energy_above_hull_meV_per_atom": 30, "magnetic_order": "none"}, "run_times": {"this_property": ["Our DFT code, r²SCAN single point with Bader charges (11 atoms, 512 k-points): 43 s on 16 vCPUs (Intel Xeon)."]}}